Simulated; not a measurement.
{"formula": "NH4CsF2", "space_group": "Pnma", "property": "point defect", "of": {"defect": "N on F's site", "site": ["F", "4c", 0.2593, 0.25, 0.4984]}, "method": {"name": "r²SCAN supercell at one k-point, searched from several starting structures in PBEsol, corrected for its size, and set against HSE06's band edges", "program": "VASP 6.6.1, with our DFT code for the band edges and the permittivity, and pydefect 0.10.1 for the correction"}, "notes": ["Each charge's spin was chosen at a k-point that splits degenerate levels, and in PBEsol unless another came close there, so a higher one may be the true one. Only the nearest neighbours are listed, so longer bonds may be left out.", "The remaining notes are on the crystal's structure and ground state.", "The gap in r²SCAN is typically 20 to 30% too narrow, by our tests."], "caution": "Some of these results are doubtful; see the notes after them.", "structure": {"cell": {"a": 7.189, "b": 4.139, "c": 13.622}, "sites": [["Cs", "4c", 0.1084, 0.25, 0.1444], ["N", "4c", 0.3574, 0.25, 0.8934], ["H", "4c", 0.2658, 0.25, 0.8331], ["H", "4c", 0.4895, 0.25, 0.8639], ["H", "8d", 0.1698, 0.545, 0.4361], ["F", "4c", 0.1365, 0.25, 0.7398], ["F", "4c", 0.2593, 0.25, 0.4984]], "relaxed_in": "r²SCAN", "starting_structure": "a calculated one from the Materials Project"}, "values": {"stable_charges": null, "transition_levels": null, "formation_energy_with_fermi_level_at_valence_band_top_eV": null, "formation_energy_with_fermi_level_in_mid_gap_eV": null}, "ground_state": {"method": "r²SCAN", "program": "our DFT code", "energy_above_hull_meV_per_atom": 0, "magnetic_order": "none"}, "notes_on_the_results": {"notes": ["Charges from +2 to −2 were calculated, in a supercell of 128 atoms whose images lie 11.0 Å apart. There, at one mean-value k-point, away from Γ, VASP relaxed 19 defect structures with PBEsol, and then, with r²SCAN, the best at each charge that the defect held. A relaxation stops, often at its first step in the second functional, once it is predicted to gain under 4 meV more in the first or 8 meV in the second, and that gain is counted. One that runs out of steps may have up to 50 meV left. The size correction (after Kumagai and Oba) uses a static permittivity of 6.5 to 9.2 by axis. Of two sites it is on the one that is lowest at a charge of −2, by 1.62 eV in PBEsol. Its other charges were started only there, and on another site its levels may differ.", "The band edges are HSE06's, by our DFT code, 7.7 eV apart. Aligned by the mean electrostatic potential, HSE06's valence-band top lies 0.97 eV below r²SCAN's, and its conduction-band bottom 0.28 eV above r²SCAN's, whose gap is 6.46 eV with the supercell's settings. Unless it is said below, a deep level stays put while those edges move, so its depth changes by that edge's shift.", "The defect's levels aren't settled, since at a charge of +2 and +1 a run didn't finish or didn't settle.", "The study goes on without counting those runs of the defect, so none of the numbers below is settled. As the Fermi level rises through the gap, the defect's charge goes from +2 to +1, then 0, then −1, then −2. (+2/+1) lies 2.27 eV above the valence-band top and 5.45 eV below the conduction-band bottom. (+1/0) lies 2.95 eV above the valence-band top and 4.77 eV below the conduction-band bottom. (0/−1) lies 3.57 eV above the valence-band top and 4.15 eV below the conduction-band bottom. (−1/−2) lies 3.89 eV above the valence-band top and 3.83 eV below the conduction-band bottom.", "At a charge of −2, it has 3 H at 1.03 Å, where F had 2 H at 1.62 Å, and one H atom has moved 1.6 Å towards the defect's site. At a charge of −1, with one unpaired electron and 96% of the atoms' spin on two N, it has 3 H at 1.04 Å, where F had 2 H at 1.62 Å, and lies 1.2 Å off the site, and 3 H atoms have moved 1.0 to 1.1 Å off their sites. At a charge of 0, with two unpaired electrons and 94% of the atoms' spin on one N, it has 2 H at 1.66 Å, where F had 2 H at 1.62 Å. At a charge of +1, with one unpaired electron and 86% of the atoms' spin on one N, it has 1 F at 1.49 Å, where F had 2 H at 1.62 Å (of which 2 H are now 1.94 Å away), and lies 0.4 Å off the site, and one F atom has moved 1.5 Å towards the defect's site. At a charge of +2, with two unpaired electrons and 83% of the atoms' spin on one N, it has 1 F at 1.34 Å, where F had 2 H at 1.62 Å (of which 2 H are now 2.35 Å away), and lies 0.7 Å off the site, and one F atom has moved 1.4 Å towards the defect's site.", "Formation energy, not settled: 4.96 eV with the Fermi level in mid-gap (0.02 eV at the valence-band top and −2.73 eV at the conduction-band bottom), with chemical potentials, counted from the elements at 0 K, of −1.03 eV for N and −3.71 eV for F, in equilibrium with N₂ gas at 1000 K and 1 bar, solid CsF from the Materials Project and solid CsHF₂ from the Materials Project. By these energies the crystal can't form from F₂, H₂ and N₂ at 1000 K and 1 bar (−1.09 eV for F, −0.71 eV for H and −1.03 eV for N), so the growth that needs the least of those gases is taken, whether or not it is the best. Under the conditions that favour it least, it costs 0.05 eV more. Where the energy is below zero, the defect would form until it had moved the Fermi level.", "At a charge of −2 the defect can capture a hole from the valence-band top, which frees 3.89 eV. Its luminescence isn't settled, since its levels aren't, so these numbers are only for information. The atoms then move, by 7.7 amu^½ Å in mass-weighted distance, and give 1.71 eV to phonons, so the emission peaks at 2.18 eV. Of that relaxation, 0.52 eV is the correction for the cell's size, mostly for the ions' polarisation beyond it. The motion and its forces are only those within the cell. By the forces that set off that motion, the phonons' mean energy is 79 meV, and so the Huang–Rhys factor is 22. That makes the band 0.87 eV wide at half its height in the cold, and 0.91 eV at 300 K. The two states' parabolas cross 0.70 eV up, which is the classical barrier to capture without light. Any error in HSE06's gap passes into these energies.", "At a charge of +2 and +1 at least one starting structure didn't settle, or rearranged the whole cell, and is left out."], "on_the_method": {"known_error": "This sort of defect wasn't checked systematically, but donors' levels deeper than 0.1 eV were 0.4 eV from measured ones on average, and anion vacancies' 0.6 eV; formation energies were 0.5 eV off for Schottky and Frenkel pairs, nearly all in halides, and a like calculation of neutral oxygen vacancies was 0.8 eV off."}}, "run_times": {"this_property": ["Our DFT code, r²SCAN single point (32 atoms, 24 k-points): 13 s on 4 vCPUs (AMD EPYC).", "Our DFT code, r²SCAN single point (32 atoms, 96 k-points): 8 s on 16 vCPUs (AMD EPYC).", "Our DFT code, HSE06 single point with band energies (32 atoms, 18 k-points, bands at 1 k-point): 39 s on 16 vCPUs (AMD EPYC).", "Our DFT code, r²SCAN single point with band energies (32 atoms, 48 k-points, bands at 4 k-points): 22 s on 4 vCPUs (AMD EPYC).", "Our DFT code, r²SCAN DFPT Γ-point phonons, permittivity and Born charges with their ground state (32 atoms, 24 k-points, further k-points of its own for the field's response): 57 s on 16 vCPUs (AMD EPYC).", "pydefect, finite-size charge corrections, 17 runs: 2 to 3 s each on 4 vCPUs, summing to 43 s.", "Its runs, timed or not, include those on the perfect crystal, and any on an element, but not those behind its hull of competing phases."]}}